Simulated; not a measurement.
{"formula": "LiPaU2S4", "space_group": "P2/m", "property": "altermagnetism and spin splitting", "method": {"name": "r²SCAN", "program": "dft", "known_error": "Its classing of a given order agreed with a second analysis for all 137 antiferromagnets in our tests, so it is as sure as the calculated order and structure."}, "notes": ["These values belong to the calculated collinear order, which may well not be the real one, and another order would have others.", "The values leave out spin–orbit coupling.", "The remaining notes are on the crystal's structure and ground state.", "Few compounds of Pa have been made, so a missing competing phase is likelier than usual.", "A partly filled 5f shell has several states in r²SCAN, and a calculation can end in one that is up to 0.1 eV per atom above the lowest, with another gap and another ranking of the magnetic orders. In our tests, r²SCAN's volumes for metals with moments on uranium, plutonium or americium ran from 6% too small to 15% too large.", "The moments on protactinium and uranium are the spins alone, without the orbital moment, which opposes the spin and is usually as large or larger. The real moments on protactinium and uranium, and their order, may be quite different, and in many such metals they vanish.", "DFT can miss strong correlation in the 5f bands of protactinium and uranium, so the real states at the Fermi level may be quite different.", "r²SCAN can give a metal moments that are too large, or that the real one lacks, and can choose the wrong order."], "caution": "The crystal's structure or ground state is in some doubt; see the notes after the results.", "values": {"is_altermagnet": false, "largest_spin_moment_within_a_sphere_μB": 2.4}, "structure": {"cell": {"a": 6.843, "b": 3.908, "c": 6.689, "beta": 109.65}, "sites": [["Li", "1a", 0, 0, 0], ["Pa", "1e", 0.5, 0.5, 0], ["U", "1f", 0, 0.5, 0.5], ["U", "1g", 0.5, 0, 0.5], ["S", "2m", 0.2455, 0, 0.7601], ["S", "2n", 0.24, 0.5, 0.236]], "relaxed_in": "r²SCAN", "starting_structure": "a calculated one from the Alexandria database"}, "ground_state": {"method": "r²SCAN", "program": "dft", "energy_above_hull_meV_per_atom": 38, "magnetic_order": "antiferromagnetic", "kind_of_order_is_decided_in_this_method": false}, "notes_on_the_results": {"notes": ["In the calculated order, spins are parallel out to 3.87 Å, and opposed in half of the Pa–U1 pairs at 3.90 Å and in none of the Pa–Pa pairs at 3.91 Å. An element's sites are numbered as they come in the structure. The real crystal's pattern can be another.", "It isn't an altermagnet, since a translation takes one spin's atoms to the other's, which makes the two spins' bands the same at every k-point. None of the orders that were searched is one.", "The remaining notes are on the crystal's structure and ground state.", "The magnetic order is undecided, since the lowest states are too close to rank with confidence."]}}